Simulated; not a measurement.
{"formula": "PdReCl6", "space_group": "C2/m", "property": "relaxed structure and formation energy", "method": {"name": "r²SCAN+rVV10", "program": "dft", "known_error": "On crystals of molecules or chains in our tests, it missed measured formation enthalpies by 0.07 eV per atom and volumes by 3% on average. Its competing phases and elements may have used any of our builds. Put on one zero, their energies agreed within 0.13 meV per atom in nine of ten, but about one magnetic run in fifty ended in another state."}, "notes": ["The values with spin–orbit coupling rest on a further run, with no atom moved and the spins started along c. All the others leave it out.", "The hull is built from a list of measured and predicted phases of these elements, in the same method. Most of those were relaxed by a learned potential and then loosely by DFT, which in a few left the potential's cell as it was.", "In our tests the cohesive energies of 22 transition metals missed by 0.4 eV per atom on average, and a compound carries its elements' errors in proportion.", "A label such as Cl1 counts that element's sites, in the structure's order.", "The formation energy is relative to fcc Pd (ferromagnetic in r²SCAN+rVV10, unlike the real metal; the moments lower that metal by about 10 meV per Pd atom), hcp Re and Cl₂ molecules.", "Our list of phases has no other structure of this formula, so none was compared.", "Its gap is called direct or indirect in the zone of the magnetic cell, which is twice as large as the crystal's primitive cell and folds its bands.", "Without a U, the gap in r²SCAN+rVV10 of a compound with moments on an open d shell can be several times too narrow.", "The magnetic orders were compared without spin–orbit coupling, which is strong on Re, and can change which is lowest.", "r²SCAN+rVV10 can choose the wrong magnetic order, or give one to a crystal that really has none."], "caution": "Some of these results are doubtful; see the notes after them.", "structure": {"cell": {"a": 6.394, "b": 10.206, "c": 6.836, "beta": 121.71}, "sites": [["Pd", "2a", 0, 0, 0], ["Re", "2c", 0, 0, 0.5], ["Cl", "4i", 0.4252, 0, 0.7141], ["Cl", "8j", 0.0057, 0.1595, 0.2458]], "relaxed_in": "r²SCAN+rVV10", "before_relaxation": {"source": "a calculated one from the Alexandria database", "space_group": "C2/m", "cell": {"a": 6.918, "b": 10.923, "c": 6.744, "beta": 111.65}, "sites": [["Pd", "2a", 0, 0, 0], ["Re", "2c", 0, 0, 0.5], ["Cl", "4i", 0.3502, 0, 0.7162], ["Cl", "8j", 0.0702, 0.1476, 0.2699]]}}, "values": {"formation_energy_eV_per_atom": -0.785, "energy_above_hull_meV_per_atom": 43, "cohesive_energy_eV_per_atom": 3.32, "band_gap_eV": 0.53, "gap_is_direct": false, "least_direct_gap_eV": 0.72, "density_g_per_cm3": 4.42, "volume_Å3_per_atom": 23.72, "magnetic_order": "antiferromagnetic", "kind_of_order_is_decided_in_this_method": true, "net_moment_μB_per_formula_unit": 0.0, "formation_energy_with_spin_orbit_eV_per_atom": -0.777, "band_gap_with_spin_orbit_eV": 0.53, "dimensions_of_bonding": 1, "is_polar": false, "nearest_neighbours_Å": {"Re–Cl": 2.31, "Pd–Cl": 2.33}, "neighbours": {"Pd": "6 Cl (4 at 2.33 and 2 at 3.13 Å) [PdCl₄ square]", "Re": "6 Cl (2 at 2.31 and 4 at 2.40 Å) [ReCl₆ octahedron, angles 86 to 94°]", "Cl1": "1 Re at 2.31 Å and 1 Pd at 3.13 Å (Re–Cl–Pd 180°)", "Cl2": "1 Pd at 2.33 Å and 1 Re at 2.40 Å (Pd–Cl–Re 93°)"}, "shortest_distances_of_other_pairs_Å": {"Pd–Re": 3.42}, "lowest_mixture_of_other_formulas": [{"formula": "ReCl4", "space_group": "P2/c", "share_of_atoms": 0.625, "formation_energy_eV_per_atom": -0.897, "structure_is_from": "the Materials Project"}, {"formula": "PdCl2", "space_group": "P2_1/c", "share_of_atoms": 0.375, "formation_energy_eV_per_atom": -0.712, "structure_is_from": "the Materials Project"}], "energy_above_that_mixture_meV_per_atom": 43}, "notes_on_the_results": {"notes": ["DFT reaches this structure both by itself and after a learned potential has taken the relaxation's first steps. No distortion of lower symmetry was looked for, except any that an order of spins or orbitals brings, so the crystal may be unstable against one.", "The crystal's relaxation moved far from the starting structure.", "Through its 6 Cl, Pd shares edges with 2 Re, and corners with 2 Re. Through its 6 Cl, Re shares edges with 2 Pd, and corners with 2 Pd.", "The strongest bonds, judged by their lengths, form chains, and the shortest contact between those is Pd–Cl at 3.13 Å."]}, "run_times": {"relaxation_and_ground_state": ["The learned potential PET-MAD, first guess at the structure, which DFT may not use (8 atoms): 15 s on 4 vCPUs (AMD EPYC).", "r²SCAN+rVV10 single point, 7 runs (8 atoms): from 5 s (4×4×4 k-mesh, light settings) to 8 s (96 k-points, spin-polarised, light settings) on 4 vCPUs (AMD EPYC), summing to 50 s.", "r²SCAN+rVV10 single point, 10 runs (spin-polarised): from 4 s (16 atoms, 32 k-points, light settings) to 8 s (16 atoms, 48 k-points, light settings) on 16 vCPUs (AMD EPYC), summing to 54 s.", "r²SCAN+rVV10 relaxation, 5 runs (spin-polarised): from 4 s (8 atoms, 60 k-points, 2 steps) to 17 s (8 atoms, 192 k-points, 9 steps) on 16 vCPUs (AMD EPYC), summing to 50 s.", "r²SCAN+rVV10 single point with band energies, 4 runs (16 atoms, spin-polarised): from 5 s (32 k-points, bands at 12 k-points) to 21 s (108 k-points, bands at 75 k-points) on 16 vCPUs (AMD EPYC), summing to 62 s.", "r²SCAN+rVV10+SOC single point with band energies (16 atoms, 32 k-points, bands at 12 k-points): 27 s on 16 vCPUs (AMD EPYC).", "Together these used 56 vCPU-minutes."]}}